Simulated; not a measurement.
{"formula": "C6H14O6", "space_group": "P2_1", "property": "effective masses", "method": {"name": "r²SCAN+rVV10 without spin–orbit coupling or phonons, as the bare bands' conductivity masses, averaged over each edge's carriers at 300 K", "program": "The DFT code and BoltzTraP2 26.3.1"}, "notes": ["A carrier's mass is the harmonic mean over directions.", "The distance to the next band is the least at one k-point, among the states within 0.1 eV of the edge.", "Coordinates of k are in the reciprocal axes of the conventional cell.", "The remaining notes are on the crystal's structure and ground state.", "In a crystal of molecules, the gap in r²SCAN+rVV10 was typically 35 to 45% narrower than by G₀W₀ in our tests."], "caution": "Some of these results are doubtful; see the notes after them.", "structure": {"cell": {"a": 4.826, "b": 18.212, "c": 4.911, "beta": 118.12}, "sites": [["C", "2a", 0.0824, 0, 0.3153], ["C", "2a", 0.0812, 0.1392, 0.3671], ["C", "2a", 0.1251, 0.8615, 0.3388], ["C", "2a", 0.2455, 0.2104, 0.3669], ["C", "2a", 0.2545, 0.0721, 0.3358], ["C", "2a", 0.2836, 0.9332, 0.3357], ["H", "2a", 0.0831, 0.1359, 0.5911], ["H", "2a", 0.1306, 0.4986, 0.9085], ["H", "2a", 0.1432, 0.9757, 0.742], ["H", "2a", 0.1258, 0.8563, 0.5619], ["H", "2a", 0.1054, 0.2564, 0.3783], ["H", "2a", 0.2368, 0.3069, 0.978], ["H", "2a", 0.2633, 0.8162, 0.318], ["H", "2a", 0.2798, 0.6175, 0.0577], ["H", "2a", 0.2777, 0.0772, 0.1247], ["H", "2a", 0.2918, 0.5457, 0.4478], ["H", "2a", 0.462, 0.1927, 0.1171], ["H", "2a", 0.4761, 0.2121, 0.5723], ["H", "2a", 0.5052, 0.9356, 0.5527], ["H", "2a", 0.53, 0.9067, 0.116], ["O", "2a", 0.0192, 0.4953, 0.4576], ["O", "2a", 0.1874, 0.3585, 0.9086], ["O", "2a", 0.24, 0.6403, 0.861], ["O", "2a", 0.2758, 0.2201, 0.0939], ["O", "2a", 0.348, 0.9376, 0.082], ["O", "2a", 0.4423, 0.5733, 0.4027]], "relaxed_in": "r²SCAN+rVV10", "starting_structure": "a measured one from the Crystallography Open Database"}, "values": {"electron_mass_mₑ": 2.7, "electron_masses_by_direction_mₑ": {"at 11° from a": 2.1, "at 11° from the normal to the ab plane": 3.0, "along b": 3.3}, "electron_density_of_states_mass_mₑ": 3.3, "effective_density_of_conduction_states_at_300_K_per_cm3": 1.5e+20, "conduction_bottom_at": "near k = (0.06, 0, −0.03)", "distance_to_the_next_conduction_band_eV": 0.0, "hole_mass_mₑ": 4.5, "hole_masses_by_direction_mₑ": {"at 7° from a": 2.3, "at 7° from the normal to the ab plane": 6.8, "along b": 12}, "hole_density_of_states_mass_mₑ": 5.7, "effective_density_of_valence_states_at_300_K_per_cm3": 3.4e+20, "valence_top_at": "near k = (0.01, 0.03, 0.38)", "distance_to_the_next_valence_band_eV": 0.0}, "ground_state": {"method": "r²SCAN+rVV10", "program": "dft", "energy_above_hull_meV_per_atom": 179, "magnetic_order": "none"}, "notes_on_the_results": {"on_the_method": {"known_error": "We have no test on crystals of molecules or on bands as narrow as its holes', whose masses depend strongly on the functional, and whose real carriers often hop as small polarons."}}, "run_times": {"this_property": ["r²SCAN+rVV10 single point with band energies, 7 runs (52 atoms, 24 k-points): from 9 s (bands at 2 k-points) to 75 s (bands at 320 k-points) on 16 vCPUs, summing to 4.7 min.", "BoltzTraP2, band interpolation and Boltzmann transport (52 atoms, 8 bands, 543 irreducible k-points): 22 s on 4 vCPUs (Intel Xeon).", "Together these used 76 vCPU-minutes."]}}